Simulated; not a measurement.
{"formula": "Cu2MgSnSe4", "space_group": "P-42m", "property": "shifts of the vibrations at Γ with pressure", "method": {"name": "harmonic modes at Γ, from force constants by perturbation theory in r²SCAN, in cells with 2% less and more volume, with the shape and atoms relaxed", "program": "The DFT code, with our own scripts for the modes and their slopes", "known_error": "In our only test on a metal, Sb, the slope was nearly twice the measured one, while in 14 insulators without moments, half of 62 measured slopes, all under 10 cm⁻¹ per GPa, were met within 0.4."}, "notes": ["A Grüneisen parameter is −d ln ν/d ln V, and a slope is that times the frequency over the bulk modulus, both at zero pressure and 0 K.", "In our tests, two codes' Grüneisen parameters differed by up to 0.15 for lines above 170 cm⁻¹, and mostly by up to 0.4 for those from 90 to 150, and none under 90 was compared. For a line near 90 cm⁻¹ that pressure softens fast, they were −5.9 and −4.4.", "In our tests on 20 non-magnetic metals in r²SCAN, 1.5 times the k-points along each axis changed the highest line's Grüneisen parameter by 3% or less in 18, and by 10 and 14% in the other two.", "The k-points can move a metal's low modes far: in our tests a denser mesh raised one by half in one metal, and made a large imaginary one real in another.", "The values leave out spin–orbit coupling.", "The remaining notes are on the crystal's structure and ground state.", "r²SCAN puts Cu's and Ag's filled d levels too high, so such a compound's gap is typically 0.6 to 1.1 eV too narrow, and can close."], "caution": "Some of these results are doubtful; see the notes after them.", "structure": {"cell": {"a": 5.795, "c": 5.714}, "sites": [["Cu", "2e", 0.5, 0, 0], ["Mg", "1b", 0.5, 0.5, 0.5], ["Sn", "1c", 0, 0, 0.5], ["Se", "4n", 0.2518, 0.2518, 0.2259]], "relaxed_in": "r²SCAN", "starting_structure": "a calculated one from the Open Quantum Materials Database"}, "values": {"highest_mode_slope_cm-1_per_GPa": 8.5, "highest_mode_gruneisen_parameter": 1.65, "least_gruneisen_parameter_of_modes_from_50_cm-1": -2.4, "modes": [{"frequency_cm-1": 50, "symmetry": "A2", "allowed_in": "neither Raman nor infrared", "gruneisen_parameter": -2.4, "slope_cm-1_per_GPa": -2.0, "kinetic_energy_and_motion": "Cu 70%, Se 30%"}, {"frequency_cm-1": 59, "symmetry": "E", "allowed_in": "Raman and infrared", "gruneisen_parameter": -2.0, "slope_cm-1_per_GPa": -2.0, "kinetic_energy_and_motion": "Se 41%, Cu 33%, Sn 22%"}, {"frequency_cm-1": 68, "symmetry": "B2", "allowed_in": "Raman and infrared", "gruneisen_parameter": -1.9, "slope_cm-1_per_GPa": -2.2, "kinetic_energy_and_motion": "Se 57%, Sn 29%"}, {"frequency_cm-1": 73, "symmetry": "E", "allowed_in": "Raman and infrared", "gruneisen_parameter": -0.9, "slope_cm-1_per_GPa": -1.2, "kinetic_energy_and_motion": "Se 47%, Cu 38%"}, {"frequency_cm-1": 139, "symmetry": "B2", "allowed_in": "Raman and infrared", "gruneisen_parameter": 2.2, "slope_cm-1_per_GPa": 5.2, "kinetic_energy_and_motion": "Cu 77%, Se 19%; stretches Cu–Se"}, {"frequency_cm-1": 157, "symmetry": "E", "allowed_in": "Raman and infrared", "gruneisen_parameter": 2.5, "slope_cm-1_per_GPa": 6.7, "kinetic_energy_and_motion": "Cu 62%, Se 32%; stretches Cu–Se"}, {"frequency_cm-1": 176, "symmetry": "A1", "allowed_in": "Raman", "gruneisen_parameter": 1.65, "slope_cm-1_per_GPa": 4.8, "kinetic_energy_and_motion": "Se 100%"}, {"frequency_cm-1": 180, "symmetry": "E", "allowed_in": "Raman and infrared", "gruneisen_parameter": 2.57, "slope_cm-1_per_GPa": 7.8, "kinetic_energy_and_motion": "Se 54%, Cu 45%; stretches Cu–Se"}, {"frequency_cm-1": 180, "symmetry": "A2", "allowed_in": "neither Raman nor infrared", "gruneisen_parameter": 2.55, "slope_cm-1_per_GPa": 7.7, "kinetic_energy_and_motion": "Se 70%, Cu 30%; stretches Cu–Se"}, {"frequency_cm-1": 181, "symmetry": "B1", "allowed_in": "Raman", "gruneisen_parameter": 1.61, "slope_cm-1_per_GPa": 4.9, "kinetic_energy_and_motion": "Se 100%; stretches Cu–Se"}, {"frequency_cm-1": 185, "symmetry": "A1", "allowed_in": "Raman", "gruneisen_parameter": 1.33, "slope_cm-1_per_GPa": 4.1, "kinetic_energy_and_motion": "Se 100%"}, {"frequency_cm-1": 212, "symmetry": "E", "allowed_in": "Raman and infrared", "gruneisen_parameter": 1.37, "slope_cm-1_per_GPa": 4.9, "kinetic_energy_and_motion": "Se 55%, Sn 45%"}, {"frequency_cm-1": 212, "symmetry": "B2", "allowed_in": "Raman and infrared", "gruneisen_parameter": 1.47, "slope_cm-1_per_GPa": 5.2, "kinetic_energy_and_motion": "Se 52%, Sn 47%"}, {"frequency_cm-1": 279, "symmetry": "E", "allowed_in": "Raman and infrared", "gruneisen_parameter": 1.69, "slope_cm-1_per_GPa": 7.9, "kinetic_energy_and_motion": "Mg 80%, Se 19%; stretches Mg–Se"}, {"frequency_cm-1": 305, "symmetry": "B2", "allowed_in": "Raman and infrared", "gruneisen_parameter": 1.65, "slope_cm-1_per_GPa": 8.5, "kinetic_energy_and_motion": "Mg 80%, Se 18%; stretches Mg–Se"}], "bulk_modulus_GPa": 60, "percent_change_of_axes_for_1_percent_of_volume": {"a": 0.33, "c": 0.34}}, "ground_state": {"method": "r²SCAN", "program": "dft", "energy_above_hull_meV_per_atom": 25, "magnetic_order": "none"}, "notes_on_the_results": {"notes": ["If it's really a metal, free electrons largely hide the infrared lines.", "A separate calculation of its harmonic spectrum, by frozen waves, found no imaginary mode at its own wavevectors."]}, "run_times": {"this_property": ["r²SCAN relaxation in a fixed cell, 5 runs (8 atoms, 432 k-points): from 7 s (2 steps) to 20 s (3 steps) on 16 vCPUs, summing to 65 s.", "r²SCAN DFPT Γ-point phonons with their ground state, 3 runs (8 atoms, 432 k-points): 8.2 to 14 min each on 16 vCPUs, summing to 32 min.", "Together these used 8.9 vCPU-hours."]}}